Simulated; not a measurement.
{"formula": "SiB6", "space_group": "Pm-3m", "property": "relaxed structure and ground state", "method": {"name": "r²SCAN+rVV10", "program": "dft", "in_general": "The crystal is relaxed with density functional theory in a plane-wave PAW code, using r²SCAN+rVV10, with spin. That is r²SCAN, a meta-GGA functional, with the nonlocal rVV10 term for dispersion forces. DFT starts from a learned potential's guess (PET-MAD or PET-OMat) where that lies near the starting structure, and from the starting structure too where the guess goes far. A few collinear magnetic orders are tried wherever a moment survives, and the relaxation keeps the starting symmetry unless such an order lowers it. All this is at 0 K, for perfectly ordered crystals, without zero-point energy, spin–orbit coupling or a Hubbard U."}, "caution": "Some of these results are doubtful; see the notes after them.", "structure": {"cell": {"a": 4.126}, "sites": [["Si", "1a", 0, 0, 0], ["B", "6f", 0.2002, 0.5, 0.5]], "relaxed_in": "r²SCAN+rVV10", "starting_structure": "a calculated one from the Materials Project", "before_relaxation": {"space_group": "Pm-3m", "cell": {"a": 4.134}, "sites": [["Si", "1a", 0, 0, 0], ["B", "6f", 0.2, 0.5, 0.5]]}}, "values": {"volume_Å3_per_atom": 10.03, "density_g_per_cm3": 2.2, "formation_energy_eV_per_atom": 0.511, "cohesive_energy_eV_per_atom": 5.58, "band_gap_eV": 0.09, "least_direct_gap_eV": 0.77, "magnetic_order": "none"}, "notes_on_the_results": {"notes": ["Relaxed SiB₆: space group Pm-3m, 7 atoms in the primitive cell, 10.03 Å³ per atom, 2.20 g/cm³", "Neighbours: Si has 24 B at 3.03 Å. B has 5 B (1 at 1.65 and 4 at 1.75 Å).", "Formation energy: 0.511 eV per atom, from Si (space group Fd-3m) and α-rhombohedral B (space group R-3m).", "Magnetism: no moments survive from a start with parallel spins.", "Band gap (r²SCAN+rVV10): 0.09 eV, indirect, from X to M. The least direct gap is 0.77 eV, at X."], "on_the_method": {"caveats": ["This cubic structure comes from an early report, and calculations find it mechanically unstable. Real SiB₆ is a far larger, disordered orthorhombic crystal."]}}, "run_times": {"this_calculation": ["The learned potential PET-MAD, first guess at the structure, which DFT may not use (7 atoms): 17 s on 4 vCPUs (AMD EPYC).", "r²SCAN+rVV10 single point, 3 runs (7 atoms): from 5 s (256 k-points, light settings) to 7 s (128 k-points, spin-polarised) on 4 vCPUs (Intel Xeon), summing to 18 s.", "r²SCAN+rVV10 relaxation, 3 runs (7 atoms): from 7 s (256 k-points, 6 steps) to 7 s (9×9×9 k-mesh, 4 steps) on 4 vCPUs (Intel Xeon), summing to 21 s.", "r²SCAN+rVV10 single point with band energies, 3 runs (7 atoms, 500 k-points): from 5 s (bands at 7 k-points) to 6 s (bands at 22 k-points) on 4 vCPUs (Intel Xeon), summing to 17 s.", "Together these used 4.9 vCPU-minutes."]}}